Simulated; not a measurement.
{"formula": "Cs3Be2PaO6", "space_group": "P-3m1", "property": "spin–orbit splittings at the band edges", "method": {"name": "r²SCAN with spin–orbit coupling", "program": "dft", "known_error": "In our tests on 11 semiconductors with no atom heavier than tellurium, r²SCAN's split-off energies were typically 5% under the measured ones (in Carrier and Wei, arXiv:cond-mat/0403409), while its gaps are usually too narrow, and its spin splittings have had only one test against measurement (Sakano et al., arXiv:1205.3005)."}, "notes": ["The bands, and so the gap, were made self-consistent with spin–orbit coupling, with no atom moved.", "The crystal has an inversion, which with time reversal keeps every level twofold, so no band's spins are split.", "The remaining notes are on the crystal's structure and ground state.", "Few compounds of Pa have been made, so a missing competing phase is likelier than usual.", "Where empty 5f levels set the gap, that in r²SCAN can be far narrower than a hybrid functional's, and we haven't tested it against measurement."], "values": {"r²SCAN_gap_without_the_coupling_eV": 3.27, "r²SCAN_gap_with_the_coupling_eV": 3.27, "valence_top_at": "Γ", "conduction_bottom_at": "A", "valence_spin_splitting_meV": 0, "valence_spin_splitting_coefficient_α_eV_Å": 0, "conduction_spin_splitting_meV": 0, "conduction_spin_splitting_coefficient_α_eV_Å": 0}, "structure": {"cell": {"a": 5.804, "c": 7.653}, "sites": [["Cs", "1a", 0, 0, 0], ["Cs", "2d", "1/3", "2/3", 0.2312], ["Be", "2d", "1/3", "2/3", 0.6657], ["Pa", "1b", 0, 0, 0.5], ["O", "6i", 0.1779, 0.8221, 0.6674]], "relaxed_in": "r²SCAN", "starting_structure": "a calculated one from the Alexandria database"}, "ground_state": {"method": "r²SCAN", "program": "dft", "energy_above_hull_meV_per_atom": 14, "magnetic_order": "none"}, "notes_on_the_results": {"notes": ["Without the coupling, neither edge is a threefold level that lies clear of the other bands, so no split-off energy is given."]}, "run_times": {"this_property": ["r²SCAN+SOC single point with band energies (12 atoms, 48 k-points, with a search for the band edges over many further k-points): 8 s on 16 vCPUs (Intel Xeon)."]}}